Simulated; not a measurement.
{"material": "Fd-3m MgCu₂(110) on Pm-3m PrHg(110)", "family": "joints between two conductors", "design": {"substrate": "PrHg", "film": "MgCu2", "fit": 1}, "method": "One abrupt interface between two stoichiometric slabs in vacuum, at 0 K, with the film strained to the substrate. Indices are on the axes of each space group's standard setting. Each crystal was relaxed beforehand in r²SCAN+rVV10 in VASP. The learned potential PET-MAD ranked its faces and endings, and with D3 chose the arrangement, and but for magnetic metals and some other magnets set the film's thinning and inner displacements and each slab's far face, which DFT holds as they are. r²SCAN+rVV10 in our DFT code (PAW, 480 eV, dipole correction) relaxed up to 6 Å on each side of the interface, and the same atoms of each slab alone, for up to three pairs of endings. The values are those of the pair with the highest work of separation less the cost of its two cuts, which is the potential's less what the bare slabs gain in DFT.", "check_against_measurements": {"summary": "The works were compared with published values for 30 pairs. The 6 pairs of solid elements, whose values rest on estimated surface energies, were 0.27 J/m² off (root mean square), but the 24 of a metal on a carbide, nitride or boride, mostly measured as liquid drops and then raised by 28% (the median by which the solid metals' calculated surface energies exceed their liquids' measured surface tensions), were 1.3 J/m² too high on average, and their differences hardly beat predicting none (1.15 against 1.26 J/m²). The work functions of 41 faces, nearly all of elements, were 0.31 eV off, and 0.11 eV too low on average. Works between other compounds, and the distance, are unchecked. About a fifth of the library was added after this comparison: most of its magnets, ordered alloys and semimetals, every crystal of over 24 atoms, and those with Pr, Nd or a noble gas.", "properties": {"work of separation": {"bar": "missed, with an error in a change of 1.18 J/m², against a bar of 0.45 and 1.44 for predicting no change", "least_change_taken_as_resolved": "1.45 J/m²"}, "contact potential": {"bar": "missed, with an error in a change of 0.41 eV, against a bar of 0.30 and 0.82 for predicting no change", "least_change_taken_as_resolved": "0.45 eV"}}}, "warnings": ["The 4f electrons of Pr are held in the core, as for a trivalent atom, by pslibrary's PAW files with an added f projector that was set by agreement with VASP.", "Nothing tests how far the two crystals would react in time, or whether this interface could be grown. Other faces, endings or oxygen contents can give very different values."], "caution": "Some of these results are doubtful; see the notes after them.", "substrate": {"formula": "PrHg", "space_group": "Pm-3m", "lattice_lengths_A": [3.825, 3.825, 3.825], "face": "(110)", "cells_in_the_ending": 1, "outer_planes_before_relaxing": "PrHg, PrHg at 2.7 Å", "on_the_relaxed_bare_face": "each element's outermost atom lies at a depth of 0.0 Å for Pr and 0.1 Å for Hg", "bare_work_function_eV": 3.37}, "film": {"formula": "MgCu2", "space_group": "Fd-3m", "lattice_lengths_A": [6.94, 6.94, 6.94], "face": "(110)", "cells_in_the_ending": 1, "outer_planes_before_relaxing": "Cu₂, Mg₂Cu₂ at 1.2 Å, Cu₂ at 2.5 Å", "on_the_relaxed_bare_face": "each element's outermost atom lies at a depth of 0.0 Å for Cu and 1.1 Å for Mg", "note": "The lattice lengths are the unstrained crystal's, and the bare levels the strained film's.", "bare_work_function_eV": 4.1}, "fit": "2 cells of MgCu₂(110) on 3 of PrHg(110), with [001] along [1-11], in 62.1 Å² and 90 atoms; the film is strained by −4.5% and −4.5% in the plane and +4.2% along its normal", "values": {"work_of_separation_J_per_m2": 2.35, "shortest_distance_across_A": 2.56, "contact_potential_eV": 0.73}, "standard_errors": {}, "definitions": {"work_of_separation_J_per_m2": "The energy to part the interface into two relaxed slabs, with the film still strained.", "shortest_distance_across_A": "The shortest distance between an atom of the substrate and one of the film.", "contact_potential_eV": "The film's work function less the substrate's, on the bare faces that join."}, "search": ["the learned potential PET-MAD, with D3's dispersion, relaxed 30 placings of 3 pairs of endings, and has a work of separation of 2.55 J/m² for this one", "PrHg ends, before relaxing and in one cell of its face, in PrHg, PrHg at 2.7 Å", "MgCu₂ ends, before relaxing and in one cell of its face, in Cu₂, Mg₂Cu₂ at 1.2 Å, Cu₂ at 2.5 Å", "the potential has no spin, and was given La in place of Pr"], "other_endings": ["in the same DFT with MgCu₂ ending in Cu, Mg₂Cu₂ at 1.2 Å, Cu₂ at 2.5 Å (the cut goes through a plane of Cu₂, and leaves it partly filled, with Cu), which ranks 0.26 J/m² behind: contact potential +0.58 eV and work of separation 2.08 J/m², with a bare work function of 3.94 eV for MgCu₂ and Cu–Hg nearest across (its joined cell's furthest atom, of Pr, moved 0.67 Å)", "in the same DFT with MgCu₂ ending in Mg₂Cu₂, Cu₂ at 1.2 Å, Mg₂Cu₂ at 2.5 Å, which ranks 0.42 J/m² behind: contact potential +0.55 eV and work of separation 1.92 J/m², with a bare work function of 3.92 eV for MgCu₂ and Cu–Hg nearest across (its joined cell's furthest atom, of Pr, moved 0.40 Å)"], "bonding": "shortest distance across 2.56 Å (Cu–Hg, the film's atom first); contacts within 1.17 times their covalent radii and 0.7 Å of both atoms' shortest: Cu–Hg 11.3 per nm² at 2.56–3.00 Å, Cu–Pr 17.7 per nm² at 2.86–3.40 Å, Mg–Hg 1.6 per nm² at 3.14 Å, Mg–Pr 3.2 per nm² at 3.45–3.54 Å", "structure": {"cell_A": [[3.825, 5.41, 0.0], [-7.65, 5.41, 0.0], [0.0, 0.0, 38.4]], "symbols": "Pr Hg Pr Hg Pr Hg Pr Hg Pr Hg Pr Hg Pr Hg Pr Hg Pr Hg Pr Hg Pr Hg Pr Hg Pr Hg Pr Hg Pr Hg Mg Mg Cu Cu Cu Cu Mg Mg Cu Cu Cu Cu Mg Mg Cu Cu Cu Cu Mg Mg Cu Cu Cu Cu Mg Mg Cu Cu Cu Cu Mg Mg Cu Cu Cu Cu Mg Mg Cu Cu Cu Cu Mg Mg Cu Cu Cu Cu Mg Mg Cu Cu Cu Cu Mg Mg Cu Cu Cu Cu", "substrate_atoms": 30, "positions_from_the_learned_potential_A": [[-3.83, 5.39, 6.97], [-1.92, 8.1, 7.16], [-3.82, 8.11, 9.88], [-1.9, 5.41, 9.64], [-3.83, 5.41, 12.6], [-1.91, 8.11, 12.6], [-3.6, 8.01, 15.38], [-1.75, 5.39, 15.21], [-4.62, 6.04, 18.47], [-1.69, 8.43, 18.02], [-3.83, 10.8, 6.97], [-5.74, 8.1, 7.16], [0.0, 2.7, 9.88], [-5.73, 5.41, 9.64], [0.0, 0.0, 12.6], [1.91, 2.7, 12.6], [0.15, 2.58, 15.63], [-5.71, 5.35, 15.37], [3.09, 4.66, 18.17], [0.54, 2.73, 18.73], [-0.0, 5.39, 6.97], [-1.92, 2.69, 7.16], [0.0, 8.11, 9.88], [1.92, 5.41, 9.64], [0.0, 5.41, 12.6], [-1.91, 2.7, 12.6], [-3.58, 2.8, 15.49], [1.89, 5.37, 15.24], [-1.29, 5.3, 18.36], [-2.44, 1.92, 18.32], [-1.61, 1.73, 31.4], [-0.74, 7.01, 31.4], [-3.09, 5.73, 31.43], [-1.17, 4.37, 31.43], [-3.11, 3.66, 30.3], [0.76, 5.09, 30.29], [-1.65, 5.73, 28.92], [-0.7, 3.02, 28.92], [0.74, 7.08, 28.95], [-1.17, 8.43, 28.96], [0.74, 5.05, 27.71], [-3.09, 3.7, 27.71], [-1.64, 1.68, 26.44], [-0.7, 7.06, 26.44], [-3.08, 5.73, 26.44], [-1.17, 4.37, 26.44], [-3.08, 3.7, 25.16], [0.73, 5.07, 25.18], [-1.64, 5.73, 23.92], [-0.72, 3.0, 23.9], [0.75, 7.09, 23.87], [-1.16, 8.44, 23.9], [0.7, 5.03, 22.65], [-3.07, 3.73, 22.57], [-1.59, 1.73, 21.29], [-0.71, 7.04, 21.41], [-3.05, 5.76, 21.19], [-1.17, 4.36, 21.25], [-3.36, 3.64, 20.03], [0.94, 5.18, 20.17], [-5.43, 4.44, 31.4], [-4.57, 9.72, 31.4], [0.74, 3.02, 31.43], [-5.0, 7.08, 31.43], [-6.94, 6.37, 30.3], [-3.06, 7.79, 30.29], [-5.47, 8.43, 28.92], [-4.52, 5.72, 28.92], [-3.09, 9.78, 28.95], [2.65, 5.73, 28.96], [-3.08, 7.76, 27.71], [-6.91, 6.4, 27.71], [-5.46, 4.39, 26.44], [-4.53, 9.77, 26.44], [0.74, 3.02, 26.44], [-5.0, 7.08, 26.44], [-6.93, 6.39, 25.2], [-3.06, 7.75, 25.18], [-5.49, 8.42, 23.99], [-4.51, 5.72, 23.96], [-3.09, 9.77, 23.94], [2.64, 5.72, 23.92], [-3.08, 7.7, 22.67], [-6.88, 6.44, 22.72], [-5.43, 4.4, 21.52], [-4.55, 9.73, 21.59], [0.76, 3.02, 21.37], [-4.98, 7.09, 21.37], [-6.96, 6.08, 20.31], [-3.0, 8.01, 20.18]], "relaxed_positions_A": [[-3.83, 5.39, 6.97], [-1.92, 8.1, 7.16], [-3.82, 8.11, 9.88], [-1.9, 5.41, 9.64], [-3.83, 5.41, 12.6], [-1.91, 8.11, 12.6], [-3.62, 8.0, 15.32], [-1.78, 5.37, 15.16], [-4.64, 6.07, 18.39], [-1.7, 8.45, 17.95], [-3.83, 10.8, 6.97], [-5.74, 8.1, 7.16], [0.0, 2.7, 9.88], [-5.73, 5.41, 9.64], [0.0, 0.0, 12.6], [1.91, 2.7, 12.6], [0.17, 2.62, 15.56], [-5.71, 5.34, 15.32], [3.1, 4.72, 18.08], [0.59, 2.75, 18.65], [-0.0, 5.39, 6.97], [-1.92, 2.69, 7.16], [0.0, 8.11, 9.88], [1.92, 5.41, 9.64], [0.0, 5.41, 12.6], [-1.91, 2.7, 12.6], [-3.63, 2.75, 15.43], [1.94, 5.41, 15.17], [-1.24, 5.28, 18.27], [-2.41, 1.92, 18.21], [-1.62, 1.73, 31.39], [-0.76, 7.01, 31.39], [-3.1, 5.72, 31.42], [-1.19, 4.37, 31.42], [-3.13, 3.66, 30.28], [0.75, 5.08, 30.28], [-1.66, 5.72, 28.9], [-0.71, 3.01, 28.91], [0.72, 7.08, 28.94], [-1.19, 8.43, 28.94], [0.73, 5.05, 27.69], [-3.1, 3.7, 27.69], [-1.66, 1.68, 26.43], [-0.72, 7.06, 26.43], [-3.1, 5.72, 26.43], [-1.19, 4.37, 26.43], [-3.1, 3.69, 25.14], [0.72, 5.06, 25.15], [-1.65, 5.73, 23.89], [-0.73, 3.0, 23.87], [0.74, 7.09, 23.84], [-1.17, 8.44, 23.85], [0.68, 5.05, 22.59], [-3.08, 3.73, 22.5], [-1.61, 1.74, 21.24], [-0.73, 7.03, 21.33], [-3.07, 5.75, 21.09], [-1.18, 4.38, 21.18], [-3.34, 3.63, 19.92], [0.96, 5.18, 20.09], [-5.45, 4.43, 31.39], [-4.58, 9.72, 31.39], [0.72, 3.02, 31.42], [-5.01, 7.08, 31.42], [-6.95, 6.36, 30.28], [-3.08, 7.79, 30.28], [-5.49, 8.43, 28.9], [-4.54, 5.72, 28.91], [-3.1, 9.78, 28.94], [2.64, 5.72, 28.94], [-3.1, 7.75, 27.69], [-6.93, 6.4, 27.69], [-5.48, 4.39, 26.43], [-4.54, 9.77, 26.43], [0.72, 3.02, 26.43], [-5.01, 7.08, 26.43], [-6.94, 6.39, 25.17], [-3.08, 7.75, 25.16], [-5.49, 8.43, 23.94], [-4.52, 5.71, 23.91], [-3.1, 9.77, 23.89], [2.63, 5.72, 23.88], [-3.09, 7.7, 22.6], [-6.89, 6.44, 22.66], [-5.44, 4.42, 21.42], [-4.56, 9.72, 21.51], [0.74, 3.02, 21.34], [-5.0, 7.09, 21.3], [-7.0, 6.11, 20.23], [-3.03, 8.0, 20.09]], "largest_force_eV_per_A": 0.025}, "notes_on_the_results": {"warnings": ["The joined cell has rearranged, moving an atom of Hg in PrHg by 1.5 Å, and another search could end elsewhere."]}, "run_times": ["structure search with the learned potential PET-MAD and D3 (90 atoms): 207 s on 16 vCPUs (AMD EPYC).", "r²SCAN+rVV10 relaxation of a slab in our DFT code, 7 runs (30 to 90 atoms): 79 to 485 s each on 16 vCPUs (AMD EPYC, Intel Xeon).", "r²SCAN+rVV10 single point of a slab in our DFT code, 7 runs (30 to 90 atoms): 40 to 412 s each on 16 vCPUs (AMD EPYC)."]}